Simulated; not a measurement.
{"material": "amorphous SiO₂/largely crystalline HfO₂ with an oxide layer of 50% Ca and 50% Ce, at 10.9×10¹⁴ cations/cm²", "family": "thinner and thicker dipole layers between amorphous silica and largely crystalline hafnia", "design": {"dopant": "Ca", "codopant": "Ce", "share": 50, "cations": 12}, "added_cations_1e14_per_cm2": {"Ca": 5.44, "Ce": 5.44}, "method": "Learned potentials made this structure. NEP89 quenched the two films, and PET-MAD relaxed them, and then, with every mass set to 25 u, melted the middle of the stack at 5000 K, held it at 3200 K for 4.5 ps, cooled it to 1400 K in 9 ps and then to 100 K, and relaxed it. r²SCAN at 500 eV (PAW, Γ point, dipole correction) then relaxed it for up to 12 steps, towards 0.12 eV/Å. Atoms tagged 0 stayed where the potentials put them, and those tagged 2 moved as one body. The undoped stacks' and crystalline oxides' values were calculated beforehand in the DFT code, with the same PAW files. A threshold shift is the vacuum step of a blank, which is the same stack with a layer of HfO₂, less this stack's. The blank's layer has as many cations as this one. What HSE06 adds to the blank is taken from a blank with eight. No cell was tested for whether bonds still join the silica to the hafnia.", "check_against_measurements": "At this dose the method failed its check. With La, Al and Y, mean shifts from the blank were 0.37 V off, where predicting no shift gives 0.29, though the three came out in the measured order. From the stack with no layer, which wasn't the check's zero, they were 0.20 V off. The measured values were interpolated or scaled from other doses, and the other elements and quantities are unchecked at this one. No measured shift was compared for Ca. No measured shift was compared for Ce.", "limits": "There is no silicon channel, gate metal or fixed charge, and the layer was put at the interface by hand. The potentials have no explicit long-range electrostatics. PET-MAD's energies favour large dipoles more than r²SCAN's do, so it probably exaggerates differences between layers. The slab's free faces can set its gap. The melt's height is fixed by an assumed volume for each oxide, which the added thickness mostly repeats.", "note": "This is one small glass. Its step scatters from glass to glass by 0.6 to 1.2 V, depending on the layer, so only the mean of many is a prediction. A state's shares are as the DFT code divides it among the atoms, and another division would give other shares.", "zero_of_the_shifts": "The blank only adds HfO₂ to HfO₂, which should shift nothing, yet its vacuum step lies 0.41 ± 0.05 V from that of the stack with no layer, for an unknown cause. So the zero of these shifts is unsure by about that much, and those from the blank were mostly more negative than the measured ones.", "threshold_shift_of_all_cells_V": {"mean": -0.842, "standard_error": 0.06, "cells": 122, "mean_from_the_stack_with_no_layer": -0.416}, "r2SCAN": {"vacuum_step_hafnia_less_silica_eV": -0.404, "slab_gap_eV": 0.64, "highest_filled_state_shares": {"O": 0.96, "Si": 0.0, "Hf": 0.04, "Ca": 0.0, "Ce": 0.0}, "lowest_empty_state_shares": {"O": 0.04, "Si": 0.0, "Hf": 0.0, "Ca": 0.0, "Ce": 0.96}, "threshold_shift_V": -0.853, "largest_force_left_eV_per_angstrom": 0.252, "dopants": {"Ca": {"effective_coordination_number": 4.85, "oxygen_bond_angstrom": 2.351, "share_of_its_oxygens_on_Si": 0.64, "share_of_its_oxygens_on_Hf": 0.18}, "Ce": {"effective_coordination_number": 4.78, "oxygen_bond_angstrom": 2.23, "share_of_its_oxygens_on_Si": 0.44, "share_of_its_oxygens_on_Hf": 0.41}}, "Si_O_Si_bridges": 39, "oxygens_on_one_Si": 18, "O_O_bonds": 0}, "HSE06_on_that_structure": {"vacuum_step_hafnia_less_silica_eV": -0.415, "slab_gap_eV": 1.997}, "structure_from_the_learned_potentials": {"cell_angstrom": [10.5, 10.5, 30.0], "elements": "O Si Si O O Si Si O O Si O O Si O O O O O Si O O O O O O O O O Si O O Si O O O Si Si O O O Si O O O Si O O Si O O Si Si Si O Si O O O O Si O O Si Si Si O Si Si O O O O Hf Hf O Hf Hf O O O Hf Hf O O O O O O O O O O Hf O O O Hf Hf Hf O O O O O O Hf O Hf O O O O O O O O O Hf Hf Hf O O O Hf O O O Hf O O Hf Hf Hf O O Hf O O Hf O O Hf O Hf Ca O O O O Ce O Ca O O O O O Ca Ce O O Ce Ca O O O O O Ca Ce Ce O Ca Ce", "tags": "100010111110100100110000101010101110111100001000010111000110101000100110121112112212122212122221121221112221121211222221211111121211212222111122111111111111111111111111111111", "positions_angstrom": [[0.089, 0.226, 9.755], [2.773, 7.508, 5.939], [5.548, 6.995, 6.744], [3.584, 1.217, 7.684], [2.507, 1.408, 9.985], [3.217, 6.475, 8.45], [0.035, 4.234, 10.086], [7.651, 5.891, 12.243], [4.384, 10.076, 9.738], [5.888, 10.034, 13.406], [7.66, 2.591, 9.077], [2.497, 7.604, 7.539], [0.944, 1.554, 10.183], [8.548, 8.969, 5.782], [0.393, 4.509, 6.518], [2.99, 6.373, 12.52], [6.854, 7.806, 7.256], [10.115, 5.268, 8.881], [3.939, 1.014, 9.273], [5.43, 8.49, 13.309], [9.142, 8.653, 8.352], [6.147, 5.694, 5.982], [2.276, 0.732, 5.552], [8.913, 0.657, 7.319], [0.284, 2.809, 9.388], [10.33, 0.14, 5.174], [8.872, 9.096, 11.455], [8.212, 4.478, 7.225], [0.594, 1.689, 13.374], [4.796, 1.503, 5.402], [9.21, 4.388, 11.004], [2.027, 4.667, 6.472], [6.016, 5.505, 17.542], [0.477, 6.912, 11.842], [5.006, 2.213, 9.713], [0.05, 9.358, 8.772], [6.142, 3.256, 9.272], [4.582, 0.557, 13.479], [6.677, 10.442, 12.02], [9.988, 0.492, 13.488], [6.69, 4.342, 6.682], [7.545, 0.778, 5.058], [4.416, 7.71, 5.787], [2.776, 3.269, 6.062], [7.421, 9.605, 10.843], [5.593, 3.934, 7.825], [2.401, 5.958, 5.504], [9.656, 5.201, 7.334], [9.346, 6.672, 6.723], [6.822, 8.155, 10.463], [8.824, 0.057, 5.787], [3.077, 10.478, 13.767], [1.915, 6.208, 11.37], [0.538, 8.263, 9.809], [1.202, 10.078, 5.879], [2.55, 5.073, 7.96], [4.798, 6.534, 8.104], [1.37, 4.745, 10.827], [2.892, 6.733, 10.026], [6.364, 1.635, 5.815], [6.526, 4.337, 10.44], [6.475, 1.238, 7.397], [7.665, 4.369, 11.652], [3.366, 1.736, 6.169], [7.773, 1.135, 8.381], [0.888, 9.844, 7.47], [4.659, 6.422, 17.315], [8.456, 7.984, 7.047], [6.737, 3.186, 5.57], [4.874, 7.196, 15.934], [7.64, 0.073, 9.568], [1.851, 8.677, 5.286], [4.521, 3.146, 20.815], [4.556, 2.144, 24.516], [6.364, 10.384, 17.565], [8.074, 3.163, 20.83], [1.158, 8.46, 20.773], [2.805, 0.996, 24.94], [5.744, 2.47, 16.139], [8.116, 9.764, 19.396], [2.803, 10.061, 23.413], [6.308, 10.06, 23.411], [4.678, 1.82, 19.112], [4.556, 3.397, 22.934], [1.177, 7.725, 15.531], [6.308, 8.687, 24.881], [9.806, 8.686, 24.892], [8.067, 8.649, 22.929], [9.895, 10.186, 17.405], [2.804, 6.248, 24.941], [6.347, 9.8, 21.267], [4.556, 0.672, 23.125], [9.803, 4.806, 23.417], [8.055, 5.925, 23.121], [6.307, 0.995, 24.939], [2.827, 9.798, 21.284], [8.143, 8.346, 20.826], [4.555, 7.394, 24.513], [2.793, 5.85, 19.492], [1.048, 8.648, 22.929], [8.058, 3.399, 22.932], [9.914, 7.353, 17.604], [6.276, 7.278, 21.084], [6.296, 2.042, 21.057], [1.055, 0.676, 23.124], [2.802, 4.808, 23.419], [4.554, 5.922, 23.126], [0.942, 3.326, 20.736], [2.073, 1.256, 13.897], [6.307, 3.436, 24.887], [2.721, 2.094, 20.832], [8.058, 0.675, 23.121], [0.695, 2.105, 19.003], [7.938, 4.572, 19.269], [1.055, 3.397, 22.937], [2.802, 8.688, 24.881], [6.306, 6.247, 24.94], [8.058, 2.142, 24.515], [6.306, 4.809, 23.416], [6.285, 5.811, 19.673], [4.557, 8.647, 22.929], [6.369, 4.544, 21.312], [9.825, 9.767, 21.266], [6.33, 0.564, 19.602], [1.092, 10.003, 19.421], [9.787, 1.989, 21.108], [9.734, 4.533, 21.206], [8.057, 7.394, 24.512], [4.535, 4.661, 19.547], [9.801, 3.434, 24.891], [9.804, 0.632, 19.575], [2.918, 0.599, 19.494], [1.052, 7.396, 24.514], [2.703, 4.542, 21.267], [9.802, 6.243, 24.942], [9.806, 10.056, 23.415], [9.806, 0.991, 24.942], [1.053, 5.923, 23.126], [4.574, 8.433, 20.834], [8.674, 2.075, 16.174], [1.717, 7.588, 18.935], [9.657, 5.86, 18.995], [2.806, 3.437, 24.892], [1.055, 2.142, 24.519], [6.588, 6.668, 14.37], [8.148, 7.739, 15.534], [3.21, 5.733, 17.445], [7.544, 3.128, 12.647], [7.837, 7.137, 19.099], [7.44, 3.796, 16.966], [2.76, 0.492, 17.492], [0.529, 9.349, 11.947], [2.642, 9.381, 12.674], [3.232, 9.782, 15.228], [0.005, 2.873, 14.285], [4.541, 9.845, 19.43], [2.928, 7.234, 21.042], [3.2, 7.603, 14.396], [8.228, 1.807, 14.223], [0.697, 1.886, 11.748], [4.724, 7.167, 18.889], [4.787, 0.736, 16.438], [4.418, 8.349, 11.108], [7.699, 4.752, 15.239], [9.943, 7.284, 20.601], [1.006, 4.896, 19.322], [9.646, 4.638, 17.275], [6.777, 0.028, 14.672], [9.84, 6.201, 15.611], [8.132, 8.847, 17.218], [8.978, 7.076, 10.733], [8.046, 1.82, 19.176], [0.289, 2.679, 16.797], [1.246, 8.89, 17.176]]}, "structure_after_r2SCAN": {"cell_angstrom": [10.5, 10.5, 30.0], "elements": "O Si Si O O Si Si O O Si O O Si O O O O O Si O O O O O O O O O Si O O Si O O O Si Si O O O Si O O O Si O O Si O O Si Si Si O Si O O O O Si O O Si Si Si O Si Si O O O O Hf Hf O Hf Hf O O O Hf Hf O O O O O O O O O O Hf O O O Hf Hf Hf O O O O O O Hf O Hf O O O O O O O O O Hf Hf Hf O O O Hf O O O Hf O O Hf Hf Hf O O Hf O O Hf O O Hf O Hf Ca O O O O Ce O Ca O O O O O Ca Ce O O Ce Ca O O O O O Ca Ce Ce O Ca Ce", "tags": "100010111110100100110000101010101110111100001000010111000110101000100110121112112212122212122221121221112221121211222221211111121211212222111122111111111111111111111111111111", "positions_angstrom": [[0.079, 0.21, 9.735], [2.773, 7.508, 5.939], [5.548, 6.995, 6.744], [3.584, 1.217, 7.684], [2.534, 1.309, 9.992], [3.217, 6.475, 8.45], [0.09, 4.16, 10.014], [7.78, 5.839, 12.119], [4.467, 10.047, 9.642], [6.026, 9.82, 13.341], [7.661, 2.586, 9.071], [2.497, 7.604, 7.539], [0.971, 1.517, 10.131], [8.548, 8.969, 5.782], [0.393, 4.509, 6.518], [3.039, 6.164, 12.478], [6.854, 7.806, 7.256], [10.115, 5.268, 8.881], [3.968, 0.99, 9.256], [5.523, 8.314, 13.116], [9.142, 8.653, 8.352], [6.147, 5.694, 5.982], [2.276, 0.732, 5.552], [8.913, 0.657, 7.319], [0.359, 2.765, 9.265], [10.33, 0.14, 5.174], [8.92, 9.073, 11.454], [8.212, 4.478, 7.225], [0.771, 1.741, 13.285], [4.796, 1.503, 5.402], [9.274, 4.282, 10.935], [2.027, 4.667, 6.472], [6.158, 5.503, 17.115], [0.514, 6.808, 11.802], [5.008, 2.204, 9.713], [0.05, 9.358, 8.772], [6.138, 3.246, 9.261], [4.722, 0.318, 13.631], [6.63, 10.341, 11.904], [10.183, 0.537, 13.514], [6.69, 4.342, 6.682], [7.545, 0.778, 5.058], [4.416, 7.71, 5.787], [2.776, 3.269, 6.062], [7.489, 9.553, 10.786], [5.593, 3.934, 7.825], [2.401, 5.958, 5.504], [9.656, 5.201, 7.334], [9.346, 6.672, 6.723], [6.967, 8.082, 10.351], [8.824, 0.057, 5.787], [3.145, 10.326, 13.72], [1.963, 6.104, 11.336], [0.519, 8.234, 9.808], [1.202, 10.078, 5.879], [2.55, 5.073, 7.96], [4.798, 6.534, 8.104], [1.426, 4.672, 10.739], [2.893, 6.729, 10.02], [6.364, 1.635, 5.815], [6.552, 4.353, 10.39], [6.475, 1.238, 7.397], [7.733, 4.294, 11.559], [3.366, 1.736, 6.169], [7.773, 1.135, 8.381], [0.888, 9.844, 7.47], [4.832, 6.477, 16.958], [8.456, 7.984, 7.047], [6.737, 3.186, 5.57], [5.103, 7.338, 15.646], [7.686, 0.058, 9.548], [1.851, 8.677, 5.286], [4.724, 3.173, 20.352], [4.687, 2.144, 24.042], [6.485, 10.454, 17.151], [8.252, 3.189, 20.381], [1.255, 8.449, 20.316], [2.936, 0.996, 24.466], [6.322, 2.364, 15.544], [8.21, 9.793, 18.942], [2.934, 10.061, 22.939], [6.44, 10.06, 22.937], [4.904, 1.904, 18.619], [4.687, 3.397, 22.461], [1.115, 7.645, 14.93], [6.439, 8.687, 24.407], [9.937, 8.686, 24.419], [8.198, 8.649, 22.456], [9.936, 10.06, 16.93], [2.935, 6.248, 24.468], [6.402, 9.82, 20.773], [4.687, 0.672, 22.652], [9.934, 4.806, 22.943], [8.186, 5.925, 22.648], [6.438, 0.995, 24.466], [2.91, 9.821, 20.796], [8.228, 8.358, 20.354], [4.686, 7.394, 24.039], [2.888, 5.797, 19.066], [1.179, 8.648, 22.456], [8.189, 3.399, 22.459], [9.93, 7.346, 17.033], [6.383, 7.316, 20.628], [6.471, 2.054, 20.624], [1.186, 0.676, 22.65], [2.933, 4.808, 22.946], [4.685, 5.922, 22.653], [1.095, 3.275, 20.326], [2.271, 1.182, 13.625], [6.438, 3.436, 24.414], [2.935, 2.102, 20.4], [8.189, 0.675, 22.647], [0.97, 1.937, 18.644], [8.165, 4.654, 18.879], [1.186, 3.397, 22.463], [2.932, 8.688, 24.407], [6.437, 6.247, 24.466], [8.189, 2.142, 24.041], [6.437, 4.809, 22.943], [6.453, 5.848, 19.247], [4.688, 8.647, 22.456], [6.503, 4.546, 20.833], [10.002, 9.789, 20.744], [6.479, 0.604, 19.17], [1.285, 9.881, 18.811], [9.914, 1.966, 20.605], [9.933, 4.511, 20.776], [8.188, 7.394, 24.039], [4.678, 4.703, 19.088], [9.932, 3.434, 24.417], [9.925, 0.579, 19.084], [2.937, 0.726, 18.98], [1.183, 7.396, 24.04], [2.834, 4.558, 20.8], [9.934, 6.243, 24.468], [9.937, 10.056, 22.941], [9.936, 0.991, 24.468], [1.184, 5.923, 22.652], [4.666, 8.522, 20.322], [9.063, 2.119, 15.954], [1.457, 7.275, 18.54], [9.944, 5.967, 18.551], [2.936, 3.437, 24.418], [1.186, 2.142, 24.045], [6.648, 6.468, 14.132], [8.248, 7.676, 15.008], [3.346, 5.834, 16.97], [7.571, 3.04, 12.514], [7.969, 7.178, 18.627], [7.756, 3.801, 16.703], [2.956, 1.197, 16.974], [0.561, 9.241, 12.168], [2.791, 9.255, 12.568], [3.059, 9.644, 15.183], [0.41, 3.018, 14.149], [4.557, 9.929, 18.862], [3.033, 7.276, 20.488], [3.294, 7.445, 14.247], [8.255, 1.725, 14.162], [0.684, 1.942, 11.656], [4.871, 7.222, 18.474], [4.903, 0.931, 16.191], [4.495, 8.333, 10.986], [7.962, 4.687, 14.898], [9.991, 7.287, 20.252], [1.185, 4.695, 18.814], [9.863, 4.691, 16.886], [7.071, -0.255, 14.492], [9.903, 6.058, 15.042], [8.109, 8.811, 16.681], [9.068, 7.046, 10.671], [8.191, 1.864, 18.705], [0.738, 2.85, 16.489], [1.165, 8.704, 16.67]]}, "run_times": ["melt and quench of 2 cells with the learned potential PET-MAD, 64 runs (174 atoms): 2,897 to 6,172 s each on 4 vCPUs (AMD EPYC, Intel Xeon).", "r²SCAN relaxation, 128 runs (174 atoms): 492 to 6,508 s each on 16 vCPUs (AMD EPYC, Intel Xeon).", "HSE06 single point, 3 runs (174 atoms): 1,021 to 1,399 s each on 16 vCPUs (Intel Xeon)."]}